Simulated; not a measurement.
{"material": "amorphous Sn₆₃Zn₂₀Al₁₇ oxide", "nominal_atomic_percent": {"Al": 6.26, "O": 63.17, "Sn": 23.2, "Zn": 7.37}, "how_its_cells_were_made": "The learned potential PET-MAD-S 1.6 cooled 6 melts of about 99 atoms (starting temperature 3400 to 3600 K) at 74 to 79 K/ps, with its pressure corrected to DFT's, to 45% of their starting temperature, and then to 300 K in a few ps. VASP, in r²SCAN+rVV10 without spin, then relaxed each glass's atoms and volume at 0 K. Springs kept the hot anions from pairing. So fast a quench leaves more disorder than a real glass has, and the composition may really crystallise or unmix.", "cell": "Number 2 of 6. One cell's values scatter about the glass's.", "atoms_in_the_cell": {"Al": 6, "O": 63, "Sn": 23, "Zn": 8}, "structure": {"method": "A learned potential's quench, last relaxed in r²SCAN+rVV10 by our DFT code.", "cubic_cell_side_angstrom": 10.678, "positions_angstrom": {"Al": [[9.17, 0.69, 6.21], [6.78, 10.38, 9.58], [6.71, 2.83, 10.65], [5.52, 10.18, 3.95], [4.9, 3.87, 2.3], [7.61, 6.28, 7.39]], "O": [[10.35, 2.71, 0.08], [1.62, 7.02, 10.26], [2.49, 9.5, 0.63], [5.15, 10.02, 10.44], [9.16, 0.5, 1.77], [10.02, 8.16, 9.24], [7.53, 6.76, 9.19], [10.48, 2.82, 3.09], [1.02, 6.62, 4.39], [0.66, 5.77, 7.85], [9.53, 5.64, 3.32], [5.97, 0.89, 8.33], [2.97, 1.2, 9.89], [1.05, 5.35, 1.82], [1.68, 9.32, 8.7], [2.07, 3.75, 4.86], [4.68, 3.27, 3.88], [3.83, 5.18, 1.92], [0.27, 0.22, 10.47], [6.41, 9.03, 8.36], [5.99, 8.71, 2.73], [5.56, 3.51, 6.4], [3.16, 7.69, 2.73], [3.36, 5.42, 9.18], [6.94, 0.34, 3.11], [3.15, 3.11, 7.24], [6.99, 1.06, 0.17], [4.7, 6.4, 4.37], [9.52, 0.94, 4.5], [7.38, 5.61, 5.66], [5.62, 3.58, 9.27], [9.29, 5.34, 0.09], [2.05, 1.1, 5.27], [2.41, 3.53, 0.07], [7.8, 3.44, 4.05], [10.6, 10.43, 6.73], [8.6, 4.82, 7.73], [0.35, 3.09, 8.11], [8.8, 7.54, 6.72], [7.7, 9.17, 0.18], [10.16, 8.22, 1.26], [8.84, 8.61, 3.73], [3.04, 9.22, 4.86], [7.83, 3.19, 1.43], [8.13, 2.82, 9.48], [5.77, 6.23, 7.67], [10.46, 4.6, 5.57], [5.86, 9.01, 5.3], [7.86, 10.23, 6.38], [5.12, 0.82, 5.28], [6.22, 5.1, 2.59], [3.06, 5.8, 6.59], [0.84, 9.78, 3.36], [4.29, 0.07, 2.8], [8.46, 2.25, 6.65], [7.71, 6.95, 1.55], [1.59, 7.95, 6.55], [3.89, 8.09, 8.66], [8.5, 0.06, 8.93], [5.19, 2.69, 1.03], [3.67, 10.47, 7.39], [1.98, 1.25, 2.18], [4.92, 6.92, 0.39]], "Sn": [[8.8, 7.35, 10.59], [3.46, 10.0, 9.41], [0.69, 1.09, 3.71], [9.1, 1.1, 10.48], [5.08, 6.92, 2.37], [4.55, 4.65, 7.72], [1.42, 4.15, 6.8], [8.57, 4.03, 5.79], [9.73, 4.07, 9.25], [0.64, 4.65, 3.6], [0.73, 8.92, 10.5], [2.93, 7.19, 4.88], [2.68, 9.64, 2.64], [3.81, 2.36, 5.39], [5.64, 7.45, 9.34], [8.2, 5.07, 2.03], [7.89, 9.32, 2.17], [8.37, 1.85, 3.04], [2.23, 7.0, 8.29], [5.75, 10.29, 6.83], [1.9, 9.99, 6.47], [2.5, 5.48, 0.51], [1.44, 1.81, 0.35]], "Zn": [[5.82, 4.82, 4.78], [10.41, 7.6, 3.13], [10.55, 6.81, 6.24], [6.88, 2.49, 7.82], [9.21, 9.24, 7.84], [7.78, 8.52, 5.3], [5.29, 0.63, 1.26], [4.01, 2.78, 9.93]]}}, "density": {"method": "The volume that VASP's r²SCAN+rVV10 gave after the learned potential's quench.", "known_error": "It was 4% from the measured density (root mean square) in 45 oxide glasses and dense films.", "g_per_cm3": 6.03}, "thermal_conductivity": {"method": "Calculated by the harmonic theory of Allen and Feldman, in r²SCAN+rVV10 without spin, by our plane-wave PAW DFT code. That relaxed the cell's atoms again at its volume, to 0.003 eV/Å, and found its force constants by perturbation theory, at 500 eV and Γ. They were interpolated to 4×4×4 wavevectors, with the long-ranged forces of the Born charges. A mode's diffusivity sums its couplings to the others by the heat flux, and we gave that sum's delta function a Gaussian's standard deviation of 1.2 meV, which is four spacings of the lower half of the modes. The modes have Bose–Einstein statistics, and the structure is frozen at every temperature. Anharmonicity, the long free paths of sound waves, any electrons' heat and a film's interfaces are left out.", "known_error": "It usually reads low, and it failed its check on films. For about 55 bulk oxide glasses at room temperature, it gave a median 0.8 of the measured value, and 0.65 to 1.1 for eight in ten. About a quarter of those were measured as diffusivities, which we multiplied by our own heat capacities. For 19 oxide and nitride films the median was 0.8 too, but that range was 0.5 to 1.6, and it predicted the changes between one laboratory's films no better than assuming none. In–Zn and In–Ga–Zn oxides read 0.45 to 0.75, and no oxide of Hf or Zr could be checked. Other temperatures are nearly unchecked, and the cold values can be much lower still, as Si₃N₄'s was at 100 K.", "at_300_k_w_per_m_k": 0.818, "along_x_y_and_z_at_300_k_w_per_m_k": [0.822, 0.79, 0.842], "by_temperature_w_per_m_k": {"100 K": 0.43, "150 K": 0.581, "200 K": 0.688, "250 K": 0.764, "300 K": 0.818, "400 K": 0.885, "500 K": 0.923, "600 K": 0.945}}, "dielectric_response": {"method": "Perturbation theory in r²SCAN+rVV10 by our DFT code, on a shifted 2×2×2 mesh, with the ions' part from the harmonic modes at Γ. One soft mode can dominate that part in a cell.", "known_error": "These weren't themselves checked against measurements. In 356 oxide cells both constants were a median 2% above those of a method in VASP, whose static constant erred by about 25% against measured oxides. That one was 1.6 to 1.8 times too high for five of nine films with much La or Zr, and only 0.4 to 0.6 of the four highest measured constants, those of Nb₂O₅, SrTa₂O₆, LaLuO₃ and a bismuth borate.", "electronic_dielectric_constant": 4.06, "static_dielectric_constant": 15.1, "mean_born_charges_e": {"Al": 2.97, "O": -2.04, "Sn": 4.04, "Zn": 2.27}}, "run_times": ["r²SCAN+rVV10 relaxation, perturbation theory with a field and Allen–Feldman sums in our DFT code (100 atoms): 549 s on 16 vCPUs (AMD EPYC)."]}